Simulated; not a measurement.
{"series": "ZrO2 with n Ge on cation sites, in a cell of 32 formula units, with the dopants in quasi-random arrangement 2, stress-free", "what_changes": "the number n", "about": "These values are gathered from the members' own records, and the series may have further members that aren't given here. A pair of members is compared in the methods that have both. The methods disagree on it if two put it in opposite orders, each by more than any stated margin, and it's otherwise too close to tell if one is within that margin. Signs are counted likewise. A percentage is null where the mean size is within the margin. Agreement between methods doesn't show that they're right.", "quantities": [{"quantity": "the monoclinic (P2₁/c) phase's energy over the polar phase's, in meV per formula unit", "methods_and_checks": ["DFT, from structures that the learned potential PET-MAD proposed. Each semilocal functional has its own relaxations, and any other method is a single point on those of r²SCAN+rVV10. The nearest checks against measurements follow, for r²SCAN+rVV10. The tetragonal phase's energy over the monoclinic's at 0 K, against the heats of that change in hot HfO2 and ZrO2: 28% too high on 2 values (mark 30%); the change is 98% off. This missed our marks. Whether the dopants with which one lab found a high remanent polarisation (Y, La, Sr, Ba, Nd, Sm and Er) favour polar over monoclinic HfO2, at 6.25%, more than those with a low one (Al, Ga, In, Mg, Co and Ni): 42 of 42 pairs go the right way. This met our marks. The order within either group wasn't tested. Which way HfO2's phases move with more Y, Sr, Ba, Mg or Ce, against experiment: 5 of 6 go the right way. This met our marks. The wrong one is Mg's."], "members": [{"member": "n = 0 (Zr32O64)", "r²SCAN+rVV10": -34.2, "r²SCAN": -50.4, "PBEsol": -52.7, "LDA": -39.5, "HSE06": -62.7, "RPA@r²SCAN": -39.3}, {"member": "n = 2 (Zr30Ge2O64)", "r²SCAN+rVV10": -29.6, "r²SCAN": -44.0, "PBEsol": -46.9, "LDA": -35.9, "HSE06": -57.6}, {"member": "n = 4 (Zr28Ge4O64)", "note": "No value, as the polar phase relaxed to a structure nearer to the tetragonal phase."}], "agreement": {"margin": 2.0, "all methods": {"on_each_member's_sign": {"agree": 2, "disagree": 0}, "on_each_pair's_order": {"agree": 1, "disagree": 0}}, "r²SCAN against r²SCAN+rVV10": {"on_each_member's_sign": {"agree": 2, "disagree": 0}, "on_each_pair's_order": {"agree": 1, "disagree": 0}, "mean_difference": -15.3, "mean_absolute_difference_as_percent_of_the_mean_size": 48.0, "mean_absolute_difference_in_changes_between_members_as_percent_of_their_mean_size": 39.1}, "PBEsol against r²SCAN+rVV10": {"on_each_member's_sign": {"agree": 2, "disagree": 0}, "on_each_pair's_order": {"agree": 1, "disagree": 0}, "mean_difference": -17.9, "mean_absolute_difference_as_percent_of_the_mean_size": 56.1, "mean_absolute_difference_in_changes_between_members_as_percent_of_their_mean_size": 26.1}, "LDA against r²SCAN+rVV10": {"on_each_member's_sign": {"agree": 2, "disagree": 0}, "on_each_pair's_order": {"agree": 1, "disagree": 0}, "mean_difference": -5.8, "mean_absolute_difference_as_percent_of_the_mean_size": 18.2, "mean_absolute_difference_in_changes_between_members_as_percent_of_their_mean_size": 21.7}, "HSE06 against r²SCAN+rVV10": {"on_each_member's_sign": {"agree": 2, "disagree": 0}, "on_each_pair's_order": {"agree": 1, "disagree": 0}, "mean_difference": -28.2, "mean_absolute_difference_as_percent_of_the_mean_size": 88.6, "mean_absolute_difference_in_changes_between_members_as_percent_of_their_mean_size": 10.9}}}, {"quantity": "the tetragonal (P4₂/nmc) phase's energy over the polar phase's, in meV per formula unit", "methods_and_checks": ["DFT, from structures that the learned potential PET-MAD proposed. Each semilocal functional has its own relaxations, and any other method is a single point on those of r²SCAN+rVV10. The nearest checks against measurements follow, for r²SCAN+rVV10. The tetragonal phase's energy over the monoclinic's at 0 K, against the heats of that change in hot HfO2 and ZrO2: 28% too high on 2 values (mark 30%); the change is 98% off. This missed our marks. Whether the dopants with which one lab found a high remanent polarisation (Y, La, Sr, Ba, Nd, Sm and Er) favour polar over monoclinic HfO2, at 6.25%, more than those with a low one (Al, Ga, In, Mg, Co and Ni): 42 of 42 pairs go the right way. This met our marks. The order within either group wasn't tested. Which way HfO2's phases move with more Y, Sr, Ba, Mg or Ce, against experiment: 5 of 6 go the right way. This met our marks. The wrong one is Mg's."], "members": [{"member": "n = 0 (Zr32O64)", "r²SCAN+rVV10": 26.8, "r²SCAN": 30.4, "PBEsol": 26.0, "LDA": 10.1, "HSE06": 31.7, "RPA@r²SCAN": 24.3}, {"member": "n = 2 (Zr30Ge2O64)", "r²SCAN+rVV10": 3.7, "r²SCAN": 7.9, "PBEsol": 5.4, "LDA": -8.0, "HSE06": 9.6}, {"member": "n = 4 (Zr28Ge4O64)", "note": "No value, as the polar phase relaxed to a structure nearer to the tetragonal phase."}], "agreement": {"margin": 2.0, "all methods": {"on_each_member's_sign": {"agree": 1, "disagree": 1}, "on_each_pair's_order": {"agree": 1, "disagree": 0}}, "r²SCAN against r²SCAN+rVV10": {"on_each_member's_sign": {"agree": 2, "disagree": 0}, "on_each_pair's_order": {"agree": 1, "disagree": 0}, "mean_difference": 3.9, "mean_absolute_difference_as_percent_of_the_mean_size": 25.6, "mean_absolute_difference_in_changes_between_members_as_percent_of_their_mean_size": 2.6}, "PBEsol against r²SCAN+rVV10": {"on_each_member's_sign": {"agree": 2, "disagree": 0}, "on_each_pair's_order": {"agree": 1, "disagree": 0}, "mean_difference": 0.45, "mean_absolute_difference_as_percent_of_the_mean_size": 8.2, "mean_absolute_difference_in_changes_between_members_as_percent_of_their_mean_size": 10.8}, "LDA against r²SCAN+rVV10": {"on_each_member's_sign": {"agree": 1, "disagree": 1}, "on_each_pair's_order": {"agree": 1, "disagree": 0}, "mean_difference": -14.2, "mean_absolute_difference_as_percent_of_the_mean_size": 93.1, "mean_absolute_difference_in_changes_between_members_as_percent_of_their_mean_size": 21.6}, "HSE06 against r²SCAN+rVV10": {"on_each_member's_sign": {"agree": 2, "disagree": 0}, "on_each_pair's_order": {"agree": 1, "disagree": 0}, "mean_difference": 5.4, "mean_absolute_difference_as_percent_of_the_mean_size": 35.4, "mean_absolute_difference_in_changes_between_members_as_percent_of_their_mean_size": 4.3}}}, {"quantity": "the polar phase's gap, in eV", "methods_and_checks": ["DFT, from structures that the learned potential PET-MAD proposed. Each semilocal functional has its own relaxations, and any other method is a single point on those of r²SCAN+rVV10. The gap counts a defect's level. The nearest checks against measurements follow. The HSE06 gap, against a film of Hf0.5Zr0.5O2: 6% too high on 1 value (mark 10%). This met our marks."], "members": [{"member": "n = 0 (Zr32O64)", "r²SCAN+rVV10": 4.4, "r²SCAN": 4.4, "PBEsol": 3.87, "LDA": 3.9, "HSE06": 5.52, "G₀W₀@r²SCAN": 5.76}, {"member": "n = 2 (Zr30Ge2O64)", "r²SCAN+rVV10": 4.11, "r²SCAN": 4.13, "PBEsol": 3.48, "LDA": 3.51, "HSE06": 5.24}, {"member": "n = 4 (Zr28Ge4O64)", "note": "No value, as the polar phase relaxed to a structure nearer to the tetragonal phase."}], "agreement": {"margin": 0.03, "all methods": {"on_each_member's_sign": {"agree": 2, "disagree": 0}, "on_each_pair's_order": {"agree": 1, "disagree": 0}}, "r²SCAN against r²SCAN+rVV10": {"on_each_member's_sign": {"agree": 2, "disagree": 0}, "on_each_pair's_order": {"agree": 1, "disagree": 0}, "mean_difference": 0.01, "mean_absolute_difference_as_percent_of_the_mean_size": 0.2, "mean_absolute_difference_in_changes_between_members_as_percent_of_their_mean_size": 6.9}, "PBEsol against r²SCAN+rVV10": {"on_each_member's_sign": {"agree": 2, "disagree": 0}, "on_each_pair's_order": {"agree": 1, "disagree": 0}, "mean_difference": -0.58, "mean_absolute_difference_as_percent_of_the_mean_size": 13.6, "mean_absolute_difference_in_changes_between_members_as_percent_of_their_mean_size": 34.5}, "LDA against r²SCAN+rVV10": {"on_each_member's_sign": {"agree": 2, "disagree": 0}, "on_each_pair's_order": {"agree": 1, "disagree": 0}, "mean_difference": -0.55, "mean_absolute_difference_as_percent_of_the_mean_size": 12.9, "mean_absolute_difference_in_changes_between_members_as_percent_of_their_mean_size": 34.5}, "HSE06 against r²SCAN+rVV10": {"on_each_member's_sign": {"agree": 2, "disagree": 0}, "on_each_pair's_order": {"agree": 1, "disagree": 0}, "mean_difference": 1.12, "mean_absolute_difference_as_percent_of_the_mean_size": 26.4, "mean_absolute_difference_in_changes_between_members_as_percent_of_their_mean_size": 3.4}}}, {"quantity": "the barrier to uniform reversal by the tetragonal structure, in meV per formula unit", "methods_and_checks": ["DFT, from structures that the learned potential PET-MAD proposed. Each semilocal functional has its own relaxations, and any other method is a single point on those of r²SCAN+rVV10. A barrier is its top over the starting state, so it leaves out the larger climb from any lower structure on the way. Barriers have no measured values. The nearest checks against measurements follow, for r²SCAN+rVV10. The steepest slope of a uniform reversal's energy against its polarisation, on the route where it's least, against the coercive fields along c of (111) HfO2 films with Ce, Y or Zr: 7.7 times as large on 5 values (mark 50%). This missed our marks. Films switch by nuclei and moving walls."], "members": [{"member": "n = 0 (Zr32O64)", "r²SCAN+rVV10": 42.2, "r²SCAN": 40.8, "PBEsol": 41.5, "LDA": 39.0, "HSE06": 41.1, "RPA@r²SCAN": 45.6}, {"member": "n = 2 (Zr30Ge2O64)", "r²SCAN": 27.5, "PBEsol": 26.9, "LDA": 24.8, "HSE06": 29.8}, {"member": "n = 4 (Zr28Ge4O64)", "note": "No value, as the polar phase relaxed to a structure nearer to the tetragonal phase."}]}, {"quantity": "the barrier to uniform reversal across the cation planes, in meV per formula unit", "methods_and_checks": ["DFT, from structures that the learned potential PET-MAD proposed. Each semilocal functional has its own relaxations, and any other method is a single point on those of r²SCAN+rVV10. A barrier is its top over the starting state, so it leaves out the larger climb from any lower structure on the way. Barriers have no measured values. The nearest checks against measurements follow, for r²SCAN+rVV10. The steepest slope of a uniform reversal's energy against its polarisation, on the route where it's least, against the coercive fields along c of (111) HfO2 films with Ce, Y or Zr: 7.7 times as large on 5 values (mark 50%). This missed our marks. Films switch by nuclei and moving walls."], "members": [{"member": "n = 0 (Zr32O64)", "r²SCAN+rVV10": 129.1, "r²SCAN": 142.4, "PBEsol": 134.8, "LDA": 130.7, "HSE06": 163.8, "RPA@r²SCAN": 144.0}, {"member": "n = 2 (Zr30Ge2O64)", "r²SCAN+rVV10": 130.8, "r²SCAN": 147.6, "PBEsol": 132.4, "LDA": 124.2, "HSE06": 169.4}, {"member": "n = 4 (Zr28Ge4O64)", "note": "No value, as the polar phase relaxed to a structure nearer to the tetragonal phase."}], "agreement": {"margin": 2.0, "all methods": {"on_each_member's_sign": {"agree": 2, "disagree": 0}, "on_each_pair's_order": {"agree": 0, "disagree": 1}}, "r²SCAN against r²SCAN+rVV10": {"on_each_member's_sign": {"agree": 2, "disagree": 0}, "on_each_pair's_order": {"agree": 0, "disagree": 0, "too_close_to_tell": 1}, "mean_difference": 15.0, "mean_absolute_difference_as_percent_of_the_mean_size": 11.6, "mean_absolute_difference_in_changes_between_members_as_percent_of_their_mean_size": null}, "PBEsol against r²SCAN+rVV10": {"on_each_member's_sign": {"agree": 2, "disagree": 0}, "on_each_pair's_order": {"agree": 0, "disagree": 0, "too_close_to_tell": 1}, "mean_difference": 3.65, "mean_absolute_difference_as_percent_of_the_mean_size": 2.8, "mean_absolute_difference_in_changes_between_members_as_percent_of_their_mean_size": null}, "LDA against r²SCAN+rVV10": {"on_each_member's_sign": {"agree": 2, "disagree": 0}, "on_each_pair's_order": {"agree": 0, "disagree": 0, "too_close_to_tell": 1}, "mean_difference": -2.5, "mean_absolute_difference_as_percent_of_the_mean_size": 3.2, "mean_absolute_difference_in_changes_between_members_as_percent_of_their_mean_size": null}, "HSE06 against r²SCAN+rVV10": {"on_each_member's_sign": {"agree": 2, "disagree": 0}, "on_each_pair's_order": {"agree": 0, "disagree": 0, "too_close_to_tell": 1}, "mean_difference": 36.7, "mean_absolute_difference_as_percent_of_the_mean_size": 28.2, "mean_absolute_difference_in_changes_between_members_as_percent_of_their_mean_size": null}}}, {"quantity": "the barrier on the lowest free path found, in meV per formula unit", "methods_and_checks": ["DFT, from structures that the learned potential PET-MAD proposed. Each semilocal functional has its own relaxations, and any other method is a single point on those of r²SCAN+rVV10. A barrier is its top over the starting state, so it leaves out the larger climb from any lower structure on the way. On a free path the rows of atoms needn't reverse in step, so its barrier depends on the cell's size. The main method is r²SCAN+rVV10. The other methods have only the saddle that is highest in the main one. Barriers have no measured values. The nearest checks against measurements follow, for r²SCAN+rVV10. The steepest slope of a uniform reversal's energy against its polarisation, on the route where it's least, against the coercive fields along c of (111) HfO2 films with Ce, Y or Zr: 7.7 times as large on 5 values (mark 50%). This missed our marks. Films switch by nuclei and moving walls."], "members": [{"member": "n = 0 (Zr32O64)", "note": "Its rows are in step at its top.", "r²SCAN+rVV10": 42.2, "r²SCAN": 40.8, "PBEsol": 41.6, "LDA": 38.3, "HSE06": 40.9}, {"member": "n = 2 (Zr30Ge2O64)", "r²SCAN+rVV10": 15.6, "r²SCAN": 15.2, "PBEsol": 17.5, "LDA": 15.4, "HSE06": 15.2}, {"member": "n = 4 (Zr28Ge4O64)", "note": "No value, as the polar phase relaxed to a structure nearer to the tetragonal phase."}], "agreement": {"margin": 2.0, "all methods": {"on_each_member's_sign": {"agree": 2, "disagree": 0}, "on_each_pair's_order": {"agree": 1, "disagree": 0}}, "r²SCAN against r²SCAN+rVV10": {"on_each_member's_sign": {"agree": 2, "disagree": 0}, "on_each_pair's_order": {"agree": 1, "disagree": 0}, "mean_difference": -0.9, "mean_absolute_difference_as_percent_of_the_mean_size": 3.1, "mean_absolute_difference_in_changes_between_members_as_percent_of_their_mean_size": 3.8}, "PBEsol against r²SCAN+rVV10": {"on_each_member's_sign": {"agree": 2, "disagree": 0}, "on_each_pair's_order": {"agree": 1, "disagree": 0}, "mean_difference": 0.65, "mean_absolute_difference_as_percent_of_the_mean_size": 4.3, "mean_absolute_difference_in_changes_between_members_as_percent_of_their_mean_size": 9.4}, "LDA against r²SCAN+rVV10": {"on_each_member's_sign": {"agree": 2, "disagree": 0}, "on_each_pair's_order": {"agree": 1, "disagree": 0}, "mean_difference": -2.05, "mean_absolute_difference_as_percent_of_the_mean_size": 7.1, "mean_absolute_difference_in_changes_between_members_as_percent_of_their_mean_size": 13.9}, "HSE06 against r²SCAN+rVV10": {"on_each_member's_sign": {"agree": 2, "disagree": 0}, "on_each_pair's_order": {"agree": 1, "disagree": 0}, "mean_difference": -0.85, "mean_absolute_difference_as_percent_of_the_mean_size": 2.9, "mean_absolute_difference_in_changes_between_members_as_percent_of_their_mean_size": 3.4}}}, {"quantity": "the polarisation that reverses by the tetragonal structure, in μC/cm²", "methods_and_checks": ["DFT, from structures that the learned potential PET-MAD proposed. Each semilocal functional has its own relaxations, and any other method is a single point on those of r²SCAN+rVV10. The nearest checks against measurements follow, for r²SCAN+rVV10. The polarisation by the tetragonal route, against spontaneous ones inferred from Y-doped HfO2 films: 12% off on 3 values (mark 20%). This met our marks. That polarisation, against √3 times the remanent one of (111) HfO2 films with Ce, Y or Zr: 2.1 times as large on 5 values (mark 20%); the changes are 46% off; 2 of 2 go the right way. This missed our marks. A remanent value counts only the part of a film that is polar and switches."], "members": [{"member": "n = 0 (Zr32O64)", "r²SCAN+rVV10": 53.7, "r²SCAN": 51.7, "PBEsol": 54.5, "LDA": 56.4}, {"member": "n = 2 (Zr30Ge2O64)", "r²SCAN+rVV10": 44.0, "r²SCAN": 41.2, "PBEsol": 45.3, "LDA": 48.2}, {"member": "n = 4 (Zr28Ge4O64)", "note": "No value, as the polar phase relaxed to a structure nearer to the tetragonal phase."}], "agreement": {"margin": 0.3, "all methods": {"on_each_member's_sign": {"agree": 2, "disagree": 0}, "on_each_pair's_order": {"agree": 1, "disagree": 0}}, "r²SCAN against r²SCAN+rVV10": {"on_each_member's_sign": {"agree": 2, "disagree": 0}, "on_each_pair's_order": {"agree": 1, "disagree": 0}, "mean_difference": -2.4, "mean_absolute_difference_as_percent_of_the_mean_size": 4.9, "mean_absolute_difference_in_changes_between_members_as_percent_of_their_mean_size": 8.2}, "PBEsol against r²SCAN+rVV10": {"on_each_member's_sign": {"agree": 2, "disagree": 0}, "on_each_pair's_order": {"agree": 1, "disagree": 0}, "mean_difference": 1.05, "mean_absolute_difference_as_percent_of_the_mean_size": 2.1, "mean_absolute_difference_in_changes_between_members_as_percent_of_their_mean_size": 5.2}, "LDA against r²SCAN+rVV10": {"on_each_member's_sign": {"agree": 2, "disagree": 0}, "on_each_pair's_order": {"agree": 1, "disagree": 0}, "mean_difference": 3.45, "mean_absolute_difference_as_percent_of_the_mean_size": 7.1, "mean_absolute_difference_in_changes_between_members_as_percent_of_their_mean_size": 15.5}}}, {"quantity": "the polarisation that reverses across the cation planes, in μC/cm²", "methods_and_checks": ["DFT, from structures that the learned potential PET-MAD proposed. Each semilocal functional has its own relaxations, and any other method is a single point on those of r²SCAN+rVV10. The nearest checks against measurements follow, for r²SCAN+rVV10. The polarisation by the tetragonal route, against spontaneous ones inferred from Y-doped HfO2 films: 12% off on 3 values (mark 20%). This met our marks. That polarisation, against √3 times the remanent one of (111) HfO2 films with Ce, Y or Zr: 2.1 times as large on 5 values (mark 20%); the changes are 46% off; 2 of 2 go the right way. This missed our marks. A remanent value counts only the part of a film that is polar and switches."], "members": [{"member": "n = 0 (Zr32O64)", "r²SCAN+rVV10": 66.5, "r²SCAN": 67.8, "PBEsol": 66.2, "LDA": 66.1}, {"member": "n = 2 (Zr30Ge2O64)", "r²SCAN+rVV10": 76.3, "r²SCAN": 78.3, "PBEsol": 75.5, "LDA": 74.6}, {"member": "n = 4 (Zr28Ge4O64)", "note": "No value, as the polar phase relaxed to a structure nearer to the tetragonal phase."}], "agreement": {"margin": 0.3, "all methods": {"on_each_member's_sign": {"agree": 2, "disagree": 0}, "on_each_pair's_order": {"agree": 1, "disagree": 0}}, "r²SCAN against r²SCAN+rVV10": {"on_each_member's_sign": {"agree": 2, "disagree": 0}, "on_each_pair's_order": {"agree": 1, "disagree": 0}, "mean_difference": 1.65, "mean_absolute_difference_as_percent_of_the_mean_size": 2.3, "mean_absolute_difference_in_changes_between_members_as_percent_of_their_mean_size": 7.1}, "PBEsol against r²SCAN+rVV10": {"on_each_member's_sign": {"agree": 2, "disagree": 0}, "on_each_pair's_order": {"agree": 1, "disagree": 0}, "mean_difference": -0.55, "mean_absolute_difference_as_percent_of_the_mean_size": 0.8, "mean_absolute_difference_in_changes_between_members_as_percent_of_their_mean_size": 5.1}, "LDA against r²SCAN+rVV10": {"on_each_member's_sign": {"agree": 2, "disagree": 0}, "on_each_pair's_order": {"agree": 1, "disagree": 0}, "mean_difference": -1.05, "mean_absolute_difference_as_percent_of_the_mean_size": 1.5, "mean_absolute_difference_in_changes_between_members_as_percent_of_their_mean_size": 13.3}}}]}